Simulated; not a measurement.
{"material": "LuOs2Si2", "structure_type": "space group I4/mmm", "space_group": "I4/mmm (139)", "method": "Plane-wave PAW DFT, on a perfect, fully ordered crystal. r²SCAN, PBEsol and RPBE each relaxed it at 0 K within its space group, and searched its primitive cell for a lower electronic or magnetic state. Each keeps its own lattice. The main method is r²SCAN, whose lattice and moments any further method takes, with no such search. Spin–orbit coupling is left out unless it's named. Each film or square line is a flawless single crystal at 295 K, with the bulk's bands, and with walls that are assumed to scatter every electron diffusely. Grain boundaries, liners, surface states and confinement are left out, so the narrowest widths only show that model's limit. It's solved in the relaxation-time approximation, in which each state takes the transport time of the nearest patch of the Fermi surface in the bulk's full Boltzmann solution for scattering by phonons. A mean is over 192 evenly spread orientations, as for long grains in series.", "lab_check": "This model passed its lab check on elemental metals' films. With diffuse faces the main method differed from 16 measured rises in resistivity of thin single-crystal films, of 6 elemental metals and nearly all from one laboratory, by 39% on average (12 too low), where our limit for passing is 50%, and gave about half of the one magnet's. It differed from 12 less certain values by a factor of 1.5 on average. An earlier study of this model missed a stricter limit on more films. Lines are unchecked. No compound has a firm check.", "conventional_cell_by_method": {"r²SCAN": {"a_A": 4.1442, "c_A": 9.4792}, "PBEsol": {"a_A": 4.1045, "c_A": 9.533}, "RPBE": {"a_A": 4.1756, "c_A": 9.6386}}, "primitive_cell_in_r²SCAN": {"vectors_A": [[-2.0721, 2.0721, 4.7396], [2.0721, -2.0721, 4.7396], [2.0721, 2.0721, -4.7396]], "fractional_sites": [["Lu", 0.0, 0.0, 0.0], ["Os", 0.75, 0.25, 0.5], ["Os", 0.25, 0.75, 0.5], ["Si", 0.3723, 0.3723, 0.0], ["Si", 0.6277, 0.6277, 0.0]]}, "largest_difference_from_a_fuller_solution_on_the_Cartesian_axes_at_5_to_20_nm_percent": {"r²SCAN": 0.6, "PBEsol": 0.4, "RPBE": 0.4, "r²SCAN with spin–orbit coupling": 0.7}, "widths_nm": [2, 3, 4, 5, 7, 10, 15, 20, 30, 50], "mean_resistivity_uohm_cm": {"r²SCAN": {"bulk": 20.1, "film": [48.4, 39.6, 34.9, 32.0, 28.6, 25.9, 23.9, 22.8, 21.9, 21.1], "line": [79.6, 59.8, 49.8, 43.8, 36.8, 31.6, 27.5, 25.5, 23.6, 22.1]}, "PBEsol": {"bulk": 17.0, "film": [43.2, 35.1, 30.8, 28.1, 24.9, 22.5, 20.5, 19.6, 18.6, 17.9], "line": [72.8, 54.3, 45.0, 39.3, 32.7, 27.8, 24.0, 22.1, 20.3, 18.9]}, "RPBE": {"bulk": 20.2, "film": [48.6, 39.7, 35.0, 32.1, 28.7, 26.0, 24.0, 22.9, 22.0, 21.2], "line": [79.7, 60.0, 50.0, 43.9, 36.9, 31.7, 27.6, 25.6, 23.7, 22.2]}, "r²SCAN with spin–orbit coupling": {"bulk": 25.5, "film": [55.8, 46.2, 41.2, 38.0, 34.3, 31.5, 29.4, 28.3, 27.3, 26.5], "line": [88.3, 67.4, 56.8, 50.3, 43.0, 37.4, 33.2, 31.1, 29.1, 27.6]}}, "least_and_most_of_the_orientations_tried_in_r²SCAN_uohm_cm": {"film": {"5 nm": [24.9, 38.3], "10 nm": [21.1, 29.9], "20 nm": [19.1, 25.4]}, "line": {"5 nm": [32.8, 51.3], "10 nm": [24.7, 35.6], "20 nm": [20.8, 28.0]}}, "by_top_face_in_r²SCAN_uohm_cm": {"(001), with the current along [100]": {"film": {"5 nm": 30.5, "10 nm": 26.1, "20 nm": 23.7}, "line": {"5 nm": 49.6, "10 nm": 35.1, "20 nm": 27.8}}, "(001), with the current at right angles to [100]": {"film": {"5 nm": 30.5, "10 nm": 26.1, "20 nm": 23.7}, "line": {"5 nm": 49.6, "10 nm": 35.1, "20 nm": 27.8}}, "(100), with the current along [010]": {"film": {"5 nm": 38.2, "10 nm": 29.9, "20 nm": 25.4}, "line": {"5 nm": 49.6, "10 nm": 35.1, "20 nm": 27.8}}, "(100), with the current at right angles to [010]": {"film": {"5 nm": 24.9, "10 nm": 21.1, "20 nm": 19.1}, "line": {"5 nm": 32.8, "10 nm": 24.7, "20 nm": 20.8}}, "(110), with the current along [1-11]": {"film": {"5 nm": 26.5, "10 nm": 22.4, "20 nm": 20.4}, "line": {"5 nm": 38.5, "10 nm": 28.3, "20 nm": 23.2}}, "(110), with the current at right angles to [1-11]": {"film": {"5 nm": 28.5, "10 nm": 24.5, "20 nm": 22.4}, "line": {"5 nm": 44.9, "10 nm": 32.1, "20 nm": 25.9}}, "(101), with the current along [010]": {"film": {"5 nm": 38.3, "10 nm": 29.7, "20 nm": 25.3}, "line": {"5 nm": 50.0, "10 nm": 35.4, "20 nm": 28.0}}, "(101), with the current at right angles to [010]": {"film": {"5 nm": 27.6, "10 nm": 22.8, "20 nm": 20.3}, "line": {"5 nm": 35.6, "10 nm": 26.8, "20 nm": 22.3}}, "(111), with the current along [1-10]": {"film": {"5 nm": 30.1, "10 nm": 25.9, "20 nm": 23.6}, "line": {"5 nm": 39.7, "10 nm": 30.7, "20 nm": 26.0}}, "(111), with the current at right angles to [1-10]": {"film": {"5 nm": 26.2, "10 nm": 22.0, "20 nm": 19.8}, "line": {"5 nm": 34.7, "10 nm": 25.9, "20 nm": 21.6}}}, "mean_resistivity_of_a_10_nm_line": {"range_across_methods_as_percent_of_their_mean": 30.0, "over_copper's_in_the_same_functional": {"r²SCAN": 3.89, "PBEsol": 3.46, "RPBE": 3.65, "r²SCAN with spin–orbit coupling": 4.61}}, "mean_resistivity_of_a_5_nm_line": {"range_across_methods_as_percent_of_their_mean": 25.0, "over_copper's_in_the_same_functional": {"r²SCAN": 3.02, "PBEsol": 2.74, "RPBE": 2.85, "r²SCAN with spin–orbit coupling": 3.47}}, "run_times": ["r²SCAN relaxation of the crystal, with a search for lower electronic states, in the DFT code (5 atoms): 460 s on 32 vCPUs (Intel Xeon).", "PBEsol relaxation of the crystal, with a search for lower electronic states, in the DFT code (5 atoms): 132 s on 32 vCPUs (AMD EPYC).", "RPBE relaxation of the crystal, with a search for lower electronic states, in the DFT code (5 atoms): 297 s on 32 vCPUs (AMD EPYC 9755).", "r²SCAN phonons and phonon-limited resistivity, in the DFT code (5 atoms): 1,735 s on 32 vCPUs (AMD EPYC).", "PBEsol phonons and phonon-limited resistivity, in the DFT code (5 atoms): 141 s on one H100.", "RPBE phonons and phonon-limited resistivity, in the DFT code (5 atoms): 1,309 s on 32 vCPUs (AMD EPYC 9755).", "r²SCAN with spin–orbit coupling phonons and phonon-limited resistivity, in the DFT code (5 atoms): 590 s on one H100."]}